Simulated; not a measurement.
{"formula": "Rb2Cu3PdF12", "space_group": "R-3m", "property": "orbital make-up of the electronic states", "method": {"name": "r²SCAN+U (U = 3 eV on Cu), with Löwdin's projections of the states", "program": "our DFT code", "known_error": "In our tests on eleven compounds of Cr to Ni, VASP's U, which acts on other orbitals than our DFT code's, gave the d states 1 to 9 points more of the valence edge, in one made the lowest empty state another band's, and moved the d states' centre up by up to 0.4 eV and the anion's p down by up to 0.6 in the five where those were compared, while another choice of orbitals often changes a share by 10 to 60% of itself."}, "notes": ["Our DFT code projects the states on free atoms' orbitals, made orthogonal by Löwdin's method, and our own script averages over energy, so counts and shares are approximate.", "A shell's centre is the mean energy of the middle 80% of its filled states, over all its element's atoms, and its marks are the means around their 10% and 90% points. Its count includes its share of the bonds, so a formally empty shell has one too.", "What a shell has below the lowest energy that is counted, as in the 2s bands of N, O and F, is left out, so its count can be short.", "Energies are from the valence-band top, and states are counted down to −12 eV, or −17 for Rb 4p. A shell may have gaps between its marks, so its centre is a mean and needn't be a level. Weight in a distant band can pull a mark far out, and the centre too.", "The U lowers the filled states of the shell that it acts on and raises the empty ones, so these figures depend on its size.", "The shares of the highest filled and the lowest empty state are means over any states that are degenerate with them. Those within 0.3 eV can differ, since a flatter band nearby can outweigh that state.", "The rest of the states lies in shells that aren't named, such as most elements' outer s, or in no orbital, as between the atoms. Most metals' empty p shells aren't projected on, so their neighbours' counts and shares take in part of that weight.", "These states are calculated without spin–orbit coupling, which would split Rb 4p.", "The remaining notes are on the crystal's structure and ground state.", "In our tests on five chlorides and bromides, the gap in r²SCAN with a U was up to 1.5 eV too narrow. We have tested no fluoride, whose gap may be several eV too narrow.", "r²SCAN+U can choose the wrong magnetic order, or give one to a crystal that really has none.", "Where Cu is beyond divalent, the gap and the moments can be false: r²SCAN with a U gave both to LaCuO₃, whose films are paramagnetic metals (Wang et al., arXiv:2504.07369, 2025)."], "caution": "The crystal's structure or ground state is in some doubt; see the notes after the results.", "values": {"filled_shells": {"Rb 4p": {"electrons_per_atom": 6.0, "centre_eV": -8.28, "lower_mark_eV": -8.4, "upper_mark_eV": -8.2}, "Cu 3d": {"electrons_per_atom": 9.1, "centre_eV": -2.53, "lower_mark_eV": -5.0, "upper_mark_eV": -0.6}, "Pd 4d": {"electrons_per_atom": 7.6, "centre_eV": -3.53, "lower_mark_eV": -6.1, "upper_mark_eV": -0.5}, "F 2p": {"electrons_per_atom": 5.7, "centre_eV": -2.89, "lower_mark_eV": -5.3, "upper_mark_eV": -0.9}}, "shares_within_0.3_eV_of_the_valence_band_top_percent": {"Cu 3d": 49, "F 2p": 40, "Pd 4d": 7, "the rest": 3}, "shares_within_0.3_eV_of_the_conduction_band_bottom_percent": {"Pd 4d": 49, "F 2p": 44, "Cu 3d": 2, "the rest": 5}, "shares_of_the_highest_filled_state_percent": {"Cu 3d": 48, "F 2p": 38, "Pd 4d": 10, "the rest": 4}, "shares_of_the_lowest_empty_state_percent": {"Pd 4d": 50, "F 2p": 43, "Cu 3d": 1, "the rest": 6}}, "structure": {"cell": {"a": 6.995, "c": 19.756}, "sites": [["Rb", "6c", 0, 0, 0.3926], ["Cu", "9d", 0.5, 0, 0.5], ["Pd", "3a", 0, 0, 0], ["F", "18h", 0.1325, 0.8675, 0.1891], ["F", "18h", 0.1321, 0.8679, 0.9463]], "relaxed_in": "r²SCAN+U (U = 3 eV on Cu)", "starting_structure": "a calculated one from the Alexandria database"}, "ground_state": {"method": "r²SCAN+U", "program": "our DFT code", "energy_above_hull_meV_per_atom": 17, "magnetic_order": "antiferromagnetic"}, "notes_on_the_results": {"notes": ["The highest energy at which Rb 4p holds most of the states is −8.18 eV, and the next band begins 1.75 eV above that.", "The remaining notes are on the crystal's structure and ground state.", "In its magnetic order, a distortion shifts atoms by up to 0.03 Å, which is averaged out in the structure that is given.", "The electrons with a U may settle in several states, and this is the lowest that a search found in this cell."]}, "run_times": {"this_property": ["Our DFT code, r²SCAN+U single point with density of states (36 atoms, 48 k-points, 384-point k-mesh for the density of states, spin-polarised): 7.4 min on 16 vCPUs (Intel Xeon)."]}}